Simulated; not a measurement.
{"formula": "Cu2MgSiS4", "space_group": "Pmn2_1", "property": "relaxed structure and ground state", "method": {"name": "vdW-DF2", "program": "VASP 6.6.1", "in_general": "The crystal is relaxed with density functional theory in VASP, a plane-wave PAW code, using vdW-DF2, a nonlocal van der Waals functional, with spin. DFT starts from a learned potential's guess (PET-MAD or PET-OMat) where that lies near the starting structure, and from the starting structure too where the guess goes far. A few collinear magnetic orders are tried wherever a moment survives, and the relaxation keeps the starting symmetry unless such an order lowers it. All this is at 0 K, for perfectly ordered crystals, without zero-point energy, spin–orbit coupling or a Hubbard U. VASP gives the energies, forces and stresses, and our own optimiser moves the atoms and the cell, with the stress corrected for the finite cutoff."}, "values": {"volume_Å3_per_atom": 20.48, "density_g_per_cm3": 3.12, "formation_energy_eV_per_atom": -0.823, "band_gap_eV": 1.27, "least_direct_gap_eV": 1.27, "magnetic_order": "none"}, "structure": {"cell": {"a": 7.718, "b": 6.66, "c": 6.376}, "sites": [["Cu", "4b", 0.2478, 0.1758, 0], ["Mg", "2a", 0, 0.3454, 0.4883], ["Si", "2a", 0, 0.6753, 0.9902], ["S", "2a", 0, 0.3645, 0.8798], ["S", "2a", 0, 0.6852, 0.3332], ["S", "4b", 0.2297, 0.8334, 0.8727]], "relaxed_in": "vdW-DF2", "starting_structure": "a measured one from the Crystallography Open Database", "before_relaxation": {"space_group": "Pmn2_1", "cell": {"a": 7.563, "b": 6.448, "c": 6.179}, "sites": [["Cu", "4b", 0.2474, 0.1775, 0], ["Mg", "2a", 0, 0.3456, 0.4927], ["Si", "2a", 0, 0.6773, 0.9934], ["S", "2a", 0, 0.3632, 0.8857], ["S", "2a", 0, 0.6917, 0.3361], ["S", "4b", 0.2286, 0.8357, 0.8725]]}}, "measured": ["Measured at an unlisted temperature: a = 7.563 Å, b = 6.448 Å and c = 6.179 Å (Liu et al., Journal of Solid State Chemistry, 2013; COD 1562593). The relaxed volume is 8.8% larger. In the measured cell, the relaxed fractional coordinates put every atom within 0.05 Å of its measured place."], "notes_on_the_results": {"notes": ["Relaxed Cu₂MgSiS₄: space group Pmn2_1, 16 atoms in the primitive cell, 20.48 Å³ per atom, 3.12 g/cm³", "Neighbours: Cu has 4 S at 2.38 to 2.42 Å [CuS₄ tetrahedron, angles 105 to 113°]. Mg has 4 S (1 at 2.47, 1 at 2.50 and 2 at 2.51 Å) [MgS₄ tetrahedron]. Si has 4 S at 2.19 Å [SiS₄ tetrahedron]. S1 has 1 Si at 2.19 Å, 2 Cu at 2.41 Å and 1 Mg at 2.50 Å. S2 has 1 Si at 2.19 Å, 2 Cu at 2.40 Å and 1 Mg at 2.47 Å. S3 has 1 Si at 2.19 Å, 2 Cu at 2.38 and 2.42 Å and 1 Mg at 2.51 Å. The shortest Cu–Mg distance is 3.74 Å, Cu–Si 3.81 Å, Cu–Cu 3.82 Å and Mg–Si 3.86 Å.", "Formation energy: −0.823 eV per atom, from fcc Cu (space group Fm-3m), hcp Mg (space group P6_3/mmc), Si (space group Fd-3m) and orthorhombic S₈ (space group Fddd).", "Magnetism: no moments survive from a start with parallel spins.", "Band gap (vdW-DF2): 1.27 eV, direct, at Γ."]}, "run_times": {"this_calculation": ["VASP, vdW-DF2 single point, 2 runs (16 atoms): 50 s (3×3×3 k-mesh, spin-polarised, light settings) and 77 s (72 k-points) on 32 vCPUs (AMD EPYC).", "The learned potential PET-OMat, finite-difference Hessian to precondition DFT's relaxation (16 atoms): 9 s on 4 vCPUs (AMD EPYC).", "VASP, vdW-DF2 relaxation (16 atoms, 3×3×3 k-mesh, 4 steps): 2.3 min on 32 vCPUs (AMD EPYC).", "VASP, vdW-DF2 single point with band energies (16 atoms, 36 k-points, bands at 59 k-points): 2.0 min on 32 vCPUs (AMD EPYC).", "Together these used 3.4 vCPU-hours."]}}